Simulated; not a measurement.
{"series": "Permittivity and gap: rutile TiO₂ with n times 1 Bi for Ti and 1 F for O, in the lowest arrangement found, stress-free", "what_changes": "the share", "about": "These values are gathered from the members' own records, and the series may have further members that aren't given here. A pair of members is compared in the methods that have both. The methods disagree on it if two put it in opposite orders, each by more than any stated margin, and it's otherwise too close to tell if one is within that margin. Signs are counted likewise. A percentage is null where the mean size is within the margin. Agreement between methods doesn't show that they're right.", "quantities": [{"quantity": "1000 over the mean static permittivity", "methods_and_checks": [{"for": ["n = 0"], "about": "DFT in VASP at 0 K, in small ordered cells, from structures that the learned potential PET-MAD proposed. Each functional has its own relaxations. A ferroelectric cell's permittivity is that of one frozen domain. So a dopant or strain that makes it more polar can lower it here, and yet raise it at room temperature, by bringing the Curie point nearer. No such permittivity has a check against measurements. Of the checks against measurements that bear on such cells, r²SCAN+rVV10 passed 1 and missed 2, as the members' records say. Undoped rutile TiO₂ is much too soft here. Its permittivity in r²SCAN+rVV10 is about 270 along a and 440 along c, against a measured 90 and 167 at room temperature, and 115 and 251 at 4 K (Samara and Peercy). So it probably turns polar too readily with strain or dopants. In PBEsol even the stress-free crystal distorts, by its vibration at (½, ½, ¼), which the real one doesn't."}, {"for": ["n = 1 in 16 formula units, Ti₁₅BiO₃₁F", "n = 1 in 8 formula units, Ti₇BiO₁₅F"], "about": "DFT in VASP at 0 K, in small ordered cells, from structures that the learned potential PET-MAD proposed. Each functional has its own relaxations. A ferroelectric cell's permittivity is that of one frozen domain. So a dopant or strain that makes it more polar can lower it here, and yet raise it at room temperature, by bringing the Curie point nearer. No such permittivity has a check against measurements. Of the checks against measurements that bear on such cells, r²SCAN+rVV10 passed 1 and missed 3, as the members' records say. It missed the check of changes with doping and alloying. A doped cell is one arrangement in one shape of cell, either of which can decide the sign of a change. Undoped rutile TiO₂ is much too soft here. Its permittivity in r²SCAN+rVV10 is about 270 along a and 440 along c, against a measured 90 and 167 at room temperature, and 115 and 251 at 4 K (Samara and Peercy). So it probably turns polar too readily with strain or dopants. In PBEsol even the stress-free crystal distorts, by its vibration at (½, ½, ¼), which the real one doesn't."}], "members": [{"member": "n = 0", "note": "Its own record lists a doubt.", "PBEsol": 2.1, "LDA": 4.1}, {"member": "n = 1 in 16 formula units, Ti₁₅BiO₃₁F", "note": "By formal charges, its ions' shifts give a polarisation in µC/cm² of 10 in r²SCAN+rVV10, 11.1 in PBEsol and 8.6 in the LDA. Its own record lists a doubt.", "PBEsol": 4.2, "LDA": 3.1}, {"member": "n = 1 in 8 formula units, Ti₇BiO₁₅F", "note": "By formal charges, its ions' shifts give a polarisation in µC/cm² of 2.8 in r²SCAN+rVV10, 4.2 in PBEsol and 2.7 in the LDA.", "PBEsol": 20.8, "LDA": 19.1}], "agreement": {"margin": 0.4, "all methods": {"on_each_member's_sign": {"agree": 3, "disagree": 0}, "on_each_pair's_order": {"agree": 2, "disagree": 1}}}}, {"quantity": "the permittivity between fields of ±1 MV/cm along the most polarisable axis", "methods_and_checks": [{"for": ["n = 0"], "about": "DFT in VASP at 0 K, in small ordered cells, from structures that the learned potential PET-MAD proposed. Each functional has its own relaxations. Of the checks against measurements that bear on such cells, r²SCAN+rVV10 passed none and missed 1, as the members' records say."}, {"for": ["n = 1 in 16 formula units, Ti₁₅BiO₃₁F", "n = 1 in 8 formula units, Ti₇BiO₁₅F"], "about": "DFT in VASP at 0 K, in small ordered cells, from structures that the learned potential PET-MAD proposed. Each functional has its own relaxations. Of the checks against measurements that bear on such cells, r²SCAN+rVV10 passed none and missed 1, as the members' records say. A doped cell is one arrangement in one shape of cell, either of which can decide the sign of a change."}], "members": [{"member": "n = 0", "note": "Its own record lists a doubt.", "PBEsol": 415.0, "LDA": 272.0}, {"member": "n = 1 in 16 formula units, Ti₁₅BiO₃₁F", "note": "Its own record lists a doubt.", "PBEsol": 271.0, "LDA": 274.0}, {"member": "n = 1 in 8 formula units, Ti₇BiO₁₅F", "PBEsol": 60.1, "LDA": 65.5}], "agreement": {"margin": 8.2, "all methods": {"on_each_member's_sign": {"agree": 3, "disagree": 0}, "on_each_pair's_order": {"agree": 2, "disagree": 0, "too_close_to_tell": 1}}}}, {"quantity": "the gap, in eV", "methods_and_checks": [{"for": ["n = 0"], "about": "DFT in VASP at 0 K, in small ordered cells, from structures that the learned potential PET-MAD proposed. Each functional has its own relaxations, but for the hybrids and any G₀W₀, which are on the r²SCAN+rVV10 structures. Of the checks against measurements that bear on such cells, HSE06 passed 1 and missed none, as the members' records say."}, {"for": ["n = 1 in 16 formula units, Ti₁₅BiO₃₁F", "n = 1 in 8 formula units, Ti₇BiO₁₅F"], "about": "DFT in VASP at 0 K, in small ordered cells, from structures that the learned potential PET-MAD proposed. Each functional has its own relaxations, but for the hybrids and any G₀W₀, which are on the r²SCAN+rVV10 structures. Of the checks against measurements that bear on such cells, HSE06 passed 1 and missed none, as the members' records say. A doped cell is one arrangement in one shape of cell, either of which can decide the sign of a change."}], "members": [{"member": "n = 0", "note": "Its own record lists a doubt.", "PBEsol": 1.87, "LDA": 1.84, "HSE06": 3.4, "dielectric-dependent hybrid": 3.0, "G₀W₀": 3.56}, {"member": "n = 1 in 16 formula units, Ti₁₅BiO₃₁F", "note": "Its own record lists a doubt.", "PBEsol": 1.68, "LDA": 1.51, "HSE06": 2.7, "dielectric-dependent hybrid": 2.59}, {"member": "n = 1 in 8 formula units, Ti₇BiO₁₅F", "PBEsol": 2.06, "LDA": 1.57, "HSE06": 2.92, "dielectric-dependent hybrid": 2.89}], "agreement": {"margin": 0.02, "all methods": {"on_each_member's_sign": {"agree": 3, "disagree": 0}, "on_each_pair's_order": {"agree": 2, "disagree": 1}}}}]}